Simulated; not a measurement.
{"series": "infrared bands: recombinative desorption, as the reaction changes (crystal: Si; face: (001)-2×1; cover of the other sites: none; site: neighbouring atoms of two dimers in one row; site's atoms: Si and Ge)", "what_changes": "the reaction", "about": "These values are gathered from the members' own records, and the series may have further members that aren't given here. A pair of members is compared in the methods that have both. The methods disagree on it if two put it in opposite orders, each by more than any stated margin, and it's otherwise too close to tell if one is within that margin. Signs are counted likewise. A percentage is null where the mean size is within the margin. Agreement between methods doesn't show that they're right.", "quantities": [{"quantity": "the harmonic wavenumber of the mean A–H stretch of AH, before the step, in cm⁻¹", "methods_and_checks": ["Plane-wave PAW DFT on slabs in VASP 6.6.1, with each method's force constants at its own minimum, for the atoms around the named group alone. In the quantity's name, M stands for an added group's central atom, A for one of the face's own atoms other than C, N, O or a chalcogen, and Hal for a halogen. A mean is over r²SCAN+rVV10's modes of that motion, by our code's assignment, whatever their phase or intensity, so neither it nor a highest mode need be where a member's band peaks. The other methods' modes are matched to those. Anharmonicity, which these values lack, lowers a stretch of H by about 4%, or more if it's hydrogen-bonded. Against 31 measured bands of groups on semiconductors, r²SCAN+rVV10's wavenumbers (with anharmonicity for stretches of H, and otherwise harmonic) are a median 0.6% off, or 12 cm⁻¹, with 12 too high. 30 are within 6%, and the worst is 7% off. Of 23 differences of 20 cm⁻¹ or more between like bands, 23 have the right sign, and their median error is 30%. That passed our marks, which were a median of 2.5%, nine in ten within 6%, four signs in five, and differences to 50%."], "members": [{"member": "Cl* + H* → HCl(g), at neighbouring atoms of two dimers in one row (Si–Cl and Ge–H)", "note": "Here it's the mean Ge–H stretch of GeH on three Si.", "r²SCAN+rVV10": 2095.0, "rev-vdW-DF2": 2002.0, "PBEsol": 2034.0}, {"member": "H* + Cl* → HCl(g), at neighbouring atoms of two dimers in one row (Si–H and Ge–Cl)", "note": "Here it's the mean Si–H stretch of SiH on three Si. Its own record lists a doubt.", "r²SCAN+rVV10": 2177.0, "rev-vdW-DF2": 2097.0, "PBEsol": 2107.0}, {"member": "H* + H* → H₂(g), at neighbouring atoms of two dimers in one row (Si–H and Ge–H)", "note": "Here it mixes the Ge–H stretch of GeH on three Si (50%) and the Si–H stretch of SiH on three Si (50%).", "r²SCAN+rVV10": 2125.0, "rev-vdW-DF2": 2037.0, "PBEsol": 2061.0}], "agreement": {"margin": 10.0, "all methods": {"on_each_member's_sign": {"agree": 3, "disagree": 0}, "on_each_pair's_order": {"agree": 3, "disagree": 0}}, "rev-vdW-DF2 against r²SCAN+rVV10": {"on_each_member's_sign": {"agree": 3, "disagree": 0}, "on_each_pair's_order": {"agree": 3, "disagree": 0}, "mean_difference": -87.0, "mean_absolute_difference_as_percent_of_the_mean_size": 4.1, "mean_absolute_difference_in_changes_between_members_as_percent_of_their_mean_size": 15.9}, "PBEsol against r²SCAN+rVV10": {"on_each_member's_sign": {"agree": 3, "disagree": 0}, "on_each_pair's_order": {"agree": 3, "disagree": 0}, "mean_difference": -65.0, "mean_absolute_difference_as_percent_of_the_mean_size": 3.0, "mean_absolute_difference_in_changes_between_members_as_percent_of_their_mean_size": 11.0}}}, {"quantity": "the harmonic wavenumber of the highest heavy-atom stretch of Hal on A, before the step, in cm⁻¹", "methods_and_checks": ["Plane-wave PAW DFT on slabs in VASP 6.6.1, with each method's force constants at its own minimum, for the atoms around the named group alone. In the quantity's name, M stands for an added group's central atom, A for one of the face's own atoms other than C, N, O or a chalcogen, and Hal for a halogen. A mean is over r²SCAN+rVV10's modes of that motion, by our code's assignment, whatever their phase or intensity, so neither it nor a highest mode need be where a member's band peaks. The other methods' modes are matched to those. Anharmonicity, which these values lack, lowers a stretch of H by about 4%, or more if it's hydrogen-bonded. Against 31 measured bands of groups on semiconductors, r²SCAN+rVV10's wavenumbers (with anharmonicity for stretches of H, and otherwise harmonic) are a median 0.6% off, or 12 cm⁻¹, with 12 too high. 30 are within 6%, and the worst is 7% off. Of 23 differences of 20 cm⁻¹ or more between like bands, 23 have the right sign, and their median error is 30%. That passed our marks, which were a median of 2.5%, nine in ten within 6%, four signs in five, and differences to 50%."], "members": [{"member": "Cl* + H* → HCl(g), at neighbouring atoms of two dimers in one row (Si–Cl and Ge–H)", "note": "Here it's the highest heavy-atom stretch of Cl on Si.", "r²SCAN+rVV10": 525.0, "rev-vdW-DF2": 497.0, "PBEsol": 500.0}, {"member": "H* + Cl* → HCl(g), at neighbouring atoms of two dimers in one row (Si–H and Ge–Cl)", "note": "Here it's the highest heavy-atom stretch of Cl on Ge. Its own record lists a doubt.", "r²SCAN+rVV10": 372.0, "rev-vdW-DF2": 351.0, "PBEsol": 365.0}], "agreement": {"margin": 10.0, "all methods": {"on_each_member's_sign": {"agree": 2, "disagree": 0}, "on_each_pair's_order": {"agree": 1, "disagree": 0}}, "rev-vdW-DF2 against r²SCAN+rVV10": {"on_each_member's_sign": {"agree": 2, "disagree": 0}, "on_each_pair's_order": {"agree": 1, "disagree": 0}, "mean_difference": -24.5, "mean_absolute_difference_as_percent_of_the_mean_size": 5.5, "mean_absolute_difference_in_changes_between_members_as_percent_of_their_mean_size": 4.6}, "PBEsol against r²SCAN+rVV10": {"on_each_member's_sign": {"agree": 2, "disagree": 0}, "on_each_pair's_order": {"agree": 1, "disagree": 0}, "mean_difference": -16.0, "mean_absolute_difference_as_percent_of_the_mean_size": 3.6, "mean_absolute_difference_in_changes_between_members_as_percent_of_their_mean_size": 11.8}}}]}